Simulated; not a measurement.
{"formula": "CsK2Sb", "space_group": "Fm-3m", "property": "point defect", "of": {"defect": "Te on Sb's site"}, "method": {"name": "r²SCAN+rVV10 supercell at one k-point, searched from several starting structures in PBEsol, corrected for its size, and set against HSE06's band edges", "program": "VASP 6.6.1, with our DFT code for the band edges and the permittivity, and pydefect 0.10.1 for the correction"}, "notes": ["Charges from +1 to −1 were calculated, in a supercell of 48 atoms whose images lie 12.1 Å apart. There, at one mean-value k-point, away from Γ, VASP relaxed ten defect structures with PBEsol, and then, with r²SCAN+rVV10, the best at each charge that the defect held. A relaxation stops, often at its first step in the second functional, once it is predicted to gain under 4 meV more in the first or 8 meV in the second, and that gain is counted. One that runs out of steps may have up to 50 meV left. The size correction (after Kumagai and Oba) uses a static permittivity of 13.3.", "Only the nearest neighbours are listed, so longer bonds may be left out.", "The remaining notes are on the crystal's structure and ground state.", "The gap in r²SCAN+rVV10 is typically 20 to 30% too narrow, by our tests.", "With spin–orbit coupling a gap in r²SCAN+rVV10 is usually too narrow, so it needn't be nearer the real one than the gap without."], "caution": "Some of these results are doubtful; see the notes after them.", "values": {"host_band_gap_eV": 1.77, "stable_charges": [1, 0], "further_charges_may_be_stable": true, "transition_levels": [{"charges": "+1/0", "above_valence_band_eV": 1.76, "below_conduction_band_eV": 0.01, "kind": "shallow donor"}], "formation_energy_with_fermi_level_at_valence_band_top_eV": {"+1": -0.63, "0": 1.12}, "formation_energy_with_fermi_level_in_mid_gap_eV": 0.25, "growth_for_these_energies": {"favours_the_defect": "most", "chemical_potentials_from_elements_at_0_K_eV": {"Te": -3.81, "Sb": -2.38}, "in_equilibrium_with": ["elemental K", "solid CsKTe from OQMD"]}}, "structure": {"cell": {"a": 8.547}, "sites": [["Cs", "4a", 0, 0, 0], ["K", "8c", 0.25, 0.25, 0.25], ["Sb", "4b", 0.5, 0.5, 0.5]], "relaxed_in": "r²SCAN+rVV10", "starting_structure": "a calculated one from the Materials Project"}, "ground_state": {"method": "r²SCAN+rVV10", "program": "our DFT code", "energy_above_hull_meV_per_atom": 0, "magnetic_order": "none"}, "notes_on_the_results": {"notes": ["Aligned by the mean electrostatic potential, HSE06's valence-band top lies 0.20 eV below r²SCAN+rVV10's, and its conduction-band bottom 0.12 eV below r²SCAN+rVV10's, whose gap is 1.69 eV with the supercell's settings. These values leave out spin–orbit coupling, which narrows the ground state's gap by 0.15 eV. Unless it is said below, a deep level stays put while those edges move, so its depth changes by that edge's shift.", "The level (+1/0) is shallow: no deeper state of its electron was found by a search that began in PBEsol, and a hydrogen-like model with a calculated band mass of 0.19 free-electron masses binds it by roughly 0.015 eV.", "At a charge of +1, it has 8 K at 3.74 to 3.77 Å and 6 Cs at 4.31 to 4.36 Å, where Sb had 8 K at 3.70 Å and 6 Cs at 4.27 Å.", "At a charge of −1 the extra electrons spread widely from each of the search's usual starting structures that settled in PBEsol, whose conduction band lies too low. So four distorted starting structures were relaxed again at a k-point where that band lies 0.41 eV higher. None gave a settled structure with those electrons localised in the gap. A DX centre isn't ruled out.", "With the Fermi level less than 0.63 eV above the valence-band top its energy is below zero, so it would form until it had pushed the Fermi level back."], "on_the_method": {"known_error": "Twenty donors' levels were 0.15 eV from measured ones on average, but the seven deeper than 0.1 eV were 0.4 off and the worst 1.4; formation energies were 0.5 eV off for Schottky and Frenkel pairs, nearly all in halides, and a like calculation of neutral oxygen vacancies was 0.8 eV off."}}, "run_times": {"this_property": ["Our DFT code, r²SCAN single point, 2 runs (4 atoms): 3 s (4×4×4 k-mesh) and 3 s (6×6×6 k-mesh) on 4 vCPUs (AMD EPYC).", "Our DFT code, r²SCAN single point with band energies, 2 runs (4 atoms, 4×4×4 k-mesh): 3 s (bands at 11 k-points) and 4 s (bands at 32 k-points) on 4 vCPUs (AMD EPYC).", "Our DFT code, HSE06 single point with band energies (4 atoms, 4×4×4 k-mesh, bands at 1 k-point): 14 s on 16 vCPUs (AMD EPYC).", "Our DFT code, r²SCAN single point with band energies (4 atoms, 5×5×5 k-mesh, bands at 4 k-points): 5 s on 4 vCPUs (AMD EPYC).", "Our DFT code, r²SCAN DFPT Γ-point phonons, permittivity and Born charges with their ground state (4 atoms, 5×5×5 k-mesh, further k-points of its own for the field's response): 35 s on 4 vCPUs (AMD EPYC).", "pydefect, finite-size charge corrections, 9 runs: 2 to 3 s each on 4 vCPUs (Intel Xeon), summing to 19 s.", "Its runs, timed or not, include those on the perfect crystal, and any on an element, but not those behind its hull of competing phases."]}}